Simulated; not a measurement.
{"formula": "Li4Ba2TlBi3", "space_group": "P-4m2", "property": "band gap", "method": {"name": "HSE06, without phonons or spin–orbit coupling", "program": "dft", "known_error": "In our tests HSE06 closed several narrow gaps, of up to 0.3 eV, and an optical one of 0.75 eV. A zero can also be false where the real crystal has a lower symmetry."}, "caution": "Some of these results are doubtful; see the notes after them.", "values": {"band_gap_eV": 0.0}, "structure": {"cell": {"a": 4.901, "c": 11.609}, "sites": [["Li", "1a", 0, 0, 0], ["Li", "1b", 0.5, 0.5, 0], ["Li", "2g", 0, 0.5, 0.3682], ["Ba", "2g", 0, 0.5, 0.7648], ["Tl", "1c", 0.5, 0.5, 0.5], ["Bi", "1d", 0, 0, 0.5], ["Bi", "2g", 0, 0.5, 0.132]], "relaxed_in": "r²SCAN+rVV10", "starting_structure": "a calculated one from the Alexandria database"}, "ground_state": {"method": "r²SCAN+rVV10", "program": "dft", "energy_above_hull_meV_per_atom": 49, "band_gap_eV": 0.0, "band_gap_with_spin_orbit_eV": 0.0, "magnetic_order": "ferromagnetic", "kind_of_order_is_decided_in_this_method": false}, "notes_on_the_results": {"notes": ["Neither spin has a gap at the Fermi level in HSE06.", "HSE06's run for the gap ends with other moments than the ground state's: the net moment per formula unit goes from 0.70 to 0.31 μB.", "The remaining notes are on the crystal's structure and ground state.", "The magnetic order is undecided, since no order with opposed spins was tried. DFT often gives a metal weak moments that the real one lacks, so this one's may not be real."]}, "run_times": {"this_property": ["HSE06 single point with band energies (10 atoms, 64 k-points, bands at 3 k-points, spin-polarised): 84 s on 16 vCPUs (Intel Xeon)."]}}